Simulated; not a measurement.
{"formula": "SrAgP3O9", "space_group": "P-1", "property": "electric field gradients and quadrupole couplings", "method": {"name": "r²SCAN", "program": "dft", "known_error": "In our tests on 74 crystals, 83 quadrupole couplings of various elements lay typically 10% from the measured ones, and within 25% four times in five, though small ones can be far off."}, "notes": ["The gradients are for atoms at rest. Vzz is the tensor's principal value of largest size. A coupling is the size of eQVzz/h, for the isotope's tabulated quadrupole moment Q (Stone, IAEA, INDC(NDS)-0833, 2021). A site's number counts its element's sites in the structure's order.", "The remaining notes are on the crystal's structure and ground state.", "r²SCAN puts Cu's and Ag's filled d levels too high, so such a compound's gap is typically 0.8 to 1.5 eV too narrow, and can close."], "values": {"sites": {"Ag": {"Vzz_1e21_V_per_m2": 6.1, "asymmetry": 0.47}, "Sr": {"Vzz_1e21_V_per_m2": 4.63, "asymmetry": 0.49, "isotope": "87Sr", "quadrupole_coupling_size_MHz": 34.1, "highest_NQR_line_MHz": 5.58}, "P1": {"Vzz_1e21_V_per_m2": -7.97, "asymmetry": 0.46}, "P2": {"Vzz_1e21_V_per_m2": -7.74, "asymmetry": 0.58}, "P3": {"Vzz_1e21_V_per_m2": -6.13, "asymmetry": 0.44}, "O1": {"Vzz_1e21_V_per_m2": 14.3, "asymmetry": 0.31, "Vzz_axis": "at 19° to its shortest bond (to P)", "isotope": "17O", "quadrupole_coupling_size_MHz": 8.87, "highest_NQR_line_MHz": 2.61}, "O2": {"Vzz_1e21_V_per_m2": 8.41, "asymmetry": 0.24, "Vzz_axis": "towards a neighbouring P", "isotope": "17O", "quadrupole_coupling_size_MHz": 5.2, "highest_NQR_line_MHz": 1.54}, "O3": {"Vzz_1e21_V_per_m2": 8.54, "asymmetry": 0.25, "Vzz_axis": "towards a neighbouring P", "isotope": "17O", "quadrupole_coupling_size_MHz": 5.29, "highest_NQR_line_MHz": 1.57}, "O4": {"Vzz_1e21_V_per_m2": 14.1, "asymmetry": 0.25, "Vzz_axis": "at 22° to its shortest bond (to P)", "isotope": "17O", "quadrupole_coupling_size_MHz": 8.73, "highest_NQR_line_MHz": 2.59}, "O5": {"Vzz_1e21_V_per_m2": 8.72, "asymmetry": 0.26, "Vzz_axis": "towards a neighbouring P", "isotope": "17O", "quadrupole_coupling_size_MHz": 5.39, "highest_NQR_line_MHz": 1.6}, "O6": {"Vzz_1e21_V_per_m2": 8.29, "asymmetry": 0.3, "Vzz_axis": "towards a neighbouring P", "isotope": "17O", "quadrupole_coupling_size_MHz": 5.13, "highest_NQR_line_MHz": 1.51}, "O7": {"Vzz_1e21_V_per_m2": 7.8, "asymmetry": 0.26, "Vzz_axis": "towards a neighbouring P", "isotope": "17O", "quadrupole_coupling_size_MHz": 4.83, "highest_NQR_line_MHz": 1.43}, "O8": {"Vzz_1e21_V_per_m2": 7.9, "asymmetry": 0.14, "Vzz_axis": "towards a neighbouring P", "isotope": "17O", "quadrupole_coupling_size_MHz": 4.89, "highest_NQR_line_MHz": 1.46}, "O9": {"Vzz_1e21_V_per_m2": 12.8, "asymmetry": 0.55, "Vzz_axis": "at 27° to its shortest bond (to P)", "isotope": "17O", "quadrupole_coupling_size_MHz": 7.92, "highest_NQR_line_MHz": 2.26}}}, "structure": {"cell": {"a": 6.804, "b": 7.193, "c": 7.871, "alpha": 83.58, "beta": 81.33, "gamma": 83.99}, "sites": [["Ag", "2i", 0.0184, 0.1031, 0.1543], ["Sr", "2i", 0.4957, 0.7674, 0.8592], ["P", "2i", 0.1078, 0.6128, 0.2259], ["P", "2i", 0.3072, 0.8277, 0.4425], ["P", "2i", 0.3311, 0.2884, 0.7747], ["O", "2i", 0.1263, 0.3531, 0.7058], ["O", "2i", 0.1634, 0.7543, 0.076], ["O", "2i", 0.1611, 0.41, 0.2086], ["O", "2i", 0.1915, 0.6635, 0.3938], ["O", "2i", 0.2652, 0.8333, 0.6329], ["O", "2i", 0.2771, 0.0025, 0.325], ["O", "2i", 0.3214, 0.1093, 0.8932], ["O", "2i", 0.4118, 0.4413, 0.849], ["O", "2i", 0.4612, 0.2531, 0.5921]], "relaxed_in": "r²SCAN", "starting_structure": "a guess, made by putting other elements into another crystal's structure, and relaxing or resizing it with learned potentials"}, "ground_state": {"method": "r²SCAN", "program": "dft", "energy_above_hull_meV_per_atom": 0, "magnetic_order": "none"}, "notes_on_the_results": {"notes": ["By Löwdin's projections, O1's p orbital along the axis of Vzz holds 1.47 electrons, and the two across it 1.82 each on average; O4's p orbital along the axis of Vzz holds 1.47 electrons, and the two across it 1.81 each on average; O9's p orbital along the axis of Vzz holds 1.48 electrons, and the two across it 1.80 each on average. These counts move charge from anions to cations, so they compare only between sites with like neighbours, and to about 0.03 electron. In our tests such counts followed large changes of a gradient, but not always those of about 10%."]}, "run_times": {"this_property": ["r²SCAN single point with electric field gradients (28 atoms, 112 k-points): 19 s on 16 vCPUs (AMD EPYC).", "r²SCAN single point (28 atoms, 112 k-points): 42 s on 16 vCPUs (AMD EPYC).", "Together these used 16 vCPU-minutes."]}}